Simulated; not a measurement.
{"reaction": "HfH4 + H2S → HfH3(SH) + H2", "what": "Exchange of H in hafnium tetrahydride with H2S, in the gas", "ligands": {"SH": "sulfanyl"}, "about": "Each species is calculated as one uncharged molecule in vacuum, in its lowest form found, whatever its form in a real solid, liquid or vapour. Molecules are chosen to fill series, and some have never been made.", "series": ["Exchange of H in MH4 with H2S, in the gas", "Exchange of X in HfX4 with H2S, in the gas", "Exchange of H in HfH4 with a co-reactant, in the gas"], "method": {"program": "The DFT code, in Gaussian basis sets, with all electrons and scalar relativity (X2C).", "structures": "Shapes, conformers and spins were searched with the learned potential OrbMol-v2. The lowest few of each spin were then relaxed in PBE0-D3(BJ), which also gave the harmonic vibrations. That used x2c-TZVPPall on C and H, and the energies' basis on other atoms.", "energies": "Single points on those structures, each with a search for lower electronic states, in x2c-TZVPPall (quadruple zeta from K on) with added diffuse functions, and with no counterpoise correction. Open shells are unrestricted, and so is a singlet where that lowers it. Each species has the spin that is lowest in ωB97M-V, which is the main method. ωB97M(2) is a double hybrid.", "CCSD(T)": "On restricted Hartree–Fock orbitals, in x2c-TZVPPall, plus MP2's change on going to x2c-QZVPPall with added diffuse functions. Hf to Hg instead have cc-pwCVTZ-PP and cc-pwCVQZ-PP, with core potentials. The valence is correlated, with any shells just under it, and the rest is frozen. It isn't extrapolated to a complete basis.", "thermal_terms": "An ideal gas at 1 bar, of rigid rotors with PBE0-D3(BJ)'s unscaled harmonic vibrations. The entropy of modes under about 100 cm⁻¹ is damped by Grimme's formula. Only one conformer counts, so entropies and free energies of floppy molecules are rough. All the methods share these terms, and the spin–orbit shift.", "charges_and_bond_orders": "Intrinsic charges and spin populations come from the DFT code's own form of intrinsic atomic orbitals, and bond orders are Wiberg–Mayer indices in similar orbitals.", "spin_orbit_coupling": "Its shift is that of self-consistent two-component PBE0, in a triple-zeta basis with spin–orbit core potentials on heavy atoms. A light degenerate radical has its first-order lowering instead, and a free F, Cl or Br atom has its hydride's shift plus that lowering (an atom's from the DFT code's built-in PBE atom)."}, "check_against_measurements": "This reaction counts as unchecked, as the check had too few cases like it. On 30 measured exchange enthalpies (nearly all the mean, per ligand, of replacing all of a centre's halides, methyls or hydrides with HF or water), ωB97M-V is off by a mean of 5 kJ/mol (11%), and passes the marks that were set beforehand.", "check_of_the_search": "Of 139 random reactions that were searched again, with 2.5 times the effort and other random starts, 0 of 263 species and 2 of 32 saddles came out over 4 kJ/mol lower. The largest fall in a barrier was 41 kJ/mol (13%). The reaction enthalpies moved by a mean of 0.1 kJ/mol (0.04%). That leaves out 1 whose repeat hadn't ended.", "products_less_reactants": {"enthalpy_at_298_K_kJ_per_mol": {"ωB97M-V": -138.4, "PBE0-D3(BJ)": -142.9, "r²SCAN-D4": -152.2, "ωB97M(2)": -145.5, "CCSD(T)": -146.8}, "agreement": "The 5 values agree on its sign. They span 14 kJ/mol, or 10% of ωB97M-V's.", "its_parts_kJ_per_mol": {"ωB97M-V electronic energy": -136.4, "spin–orbit shift": 0.3, "PBE0-D3(BJ) zero-point energy": -5.5, "heating to 298 K": 3.2}, "PBE0-D3(BJ)_entropy_at_298_K_J_per_mol_K": -1, "ωB97M-V_Gibbs_energy_at_1_bar_kJ_per_mol": {"298 K": -138, "500 K": -139, "700 K": -141}, "D3(BJ)_dispersion's_part_of_PBE0's_value_kJ_per_mol": -3.3}, "barrier": {"path": "One step, in the reactant's spin, in which one molecule of the co-reactant binds to the centre, and passes a hydrogen to the leaving ligand's donor atom. No other mechanism was searched, and one may be faster. Any complex of the two reactants isn't calculated here. Where a Lewis acid meets a base such as NH3 or H2O, the barrier from their complex can be higher by 100 kJ/mol or more.", "search": "It's the lowest found in 16 tries with the learned potential OrbMol-v2, refined in PBE0-D3(BJ). It was followed downhill to both sides in PBE0-D3(BJ) too.", "check_against_measurements": "This kind of step is unchecked, as the check had no such case. A check on 9 measured activation energies (of β-hydride elimination from alkyls of B, Al and Ga, and of the decay of SiH4, Si2H6 and GeH4) missed its marks, as only 5 gave a saddle in PBE0. With ωB97M-V added for such saddles, 9 of the same cases give one, and ωB97M-V is off by a mean of 10 kJ/mol (6.3%), and most on Si2H6, whose saddle lies under its products. Its changes between like molecules are 83% off, and too few are clear for a verdict.", "notes": ["The saddle lies below the separate reactants, which first bind to each other."], "from_the_separate_reactants_to_the_saddle_without_tunnelling": {"enthalpy_at_298_K_kJ_per_mol": {"ωB97M-V": -20.9, "PBE0-D3(BJ)": -36.3, "r²SCAN-D4": -40.5, "ωB97M(2)": -24.9, "CCSD(T)": -23.6}, "agreement": "The 5 values agree on its sign. They span 20 kJ/mol, or 94% of ωB97M-V's.", "its_parts_kJ_per_mol": {"ωB97M-V electronic energy": -20.1, "spin–orbit shift": 0.3, "PBE0-D3(BJ) zero-point energy": 2.9, "heating to 298 K": -4.0}, "PBE0-D3(BJ)_entropy_at_298_K_J_per_mol_K": -112, "ωB97M-V_Gibbs_energy_at_1_bar_kJ_per_mol": {"298 K": 13, "500 K": 36, "700 K": 59}, "D3(BJ)_dispersion's_part_of_PBE0's_value_kJ_per_mol": -7.0}, "saddle_in_PBE0-D3(BJ)": {"imaginary_wavenumber_cm⁻¹": 366, "breaking": [{"bond": "S–H", "length_Å": 1.454, "order": 0.69}, {"bond": "Hf–H", "length_Å": 1.892, "order": 0.65}], "forming": [{"bond": "H–H", "length_Å": 1.371, "order": 0.17}, {"bond": "Hf–S", "length_Å": 2.766, "order": 0.4}], "moving_hydrogen's_intrinsic_charge_e": 0.14, "centre's_intrinsic_charge_e": 1.26, "atoms_Å": "Hf 0.000 0.000 0.000; H -0.068 -1.841 -0.112; H -0.056 0.538 -1.758; H 1.539 0.379 0.928; H -1.626 -0.114 0.961; S -1.014 2.515 0.546; H -1.649 1.255 0.900; H -1.532 2.484 -0.696"}}, "rates": {"method": "Transition-state theory for this one path, with no tunnelling or recrossing, for a free precursor molecule in 100 Pa of the co-reactant. It's capped where the step or its reverse would outrun the collisions of hard spheres 5 Å across. Where the two bind by over about 90 kJ/mol, most of the precursor can be held as their complex, and reacts more slowly than this. It's the forward rate alone, in the high-pressure limit, so a small molecule at a reactor's pressure can be far slower, and a surface far faster. The rates aren't checked against measurements, and an error of 10 kJ/mol changes one 8-fold at 300 °C. The methods share their entropies, whose error can be tenfold too, and isn't in the spread.", "200 °C": {"log10_of_the_rate_per_s": {"ωB97M-V": 6.4, "PBE0-D3(BJ)": 6.9, "r²SCAN-D4": 6.9, "ωB97M(2)": 6.8, "CCSD(T)": 6.7}, "spread_across_methods_in_powers_of_ten": 0.5, "at the cap that the reactants' meeting sets": ["PBE0-D3(BJ)", "r²SCAN-D4"], "in_ωB97M-V": {"set_by": "the saddle", "ΔH_kJ_per_mol": -20, "log10_of_the_prefactor_of_exp(−ΔH/RT)_per_s": 4.1}}, "300 °C": {"log10_of_the_rate_per_s": {"ωB97M-V": 6.0, "PBE0-D3(BJ)": 6.8, "r²SCAN-D4": 6.8, "ωB97M(2)": 6.4, "CCSD(T)": 6.3}, "spread_across_methods_in_powers_of_ten": 0.8, "at the cap that the reactants' meeting sets": ["PBE0-D3(BJ)", "r²SCAN-D4"], "in_ωB97M-V": {"set_by": "the saddle", "ΔH_kJ_per_mol": -20, "log10_of_the_prefactor_of_exp(−ΔH/RT)_per_s": 4.2}}, "400 °C": {"log10_of_the_rate_per_s": {"ωB97M-V": 5.8, "PBE0-D3(BJ)": 6.8, "r²SCAN-D4": 6.8, "ωB97M(2)": 6.1, "CCSD(T)": 6.0}, "spread_across_methods_in_powers_of_ten": 1.0, "at the cap that the reactants' meeting sets": ["PBE0-D3(BJ)", "r²SCAN-D4"], "in_ωB97M-V": {"set_by": "the saddle", "ΔH_kJ_per_mol": -19, "log10_of_the_prefactor_of_exp(−ΔH/RT)_per_s": 4.3}}}, "species": [{"species": "HfH4", "name": "hafnium tetrahydride", "formula": "H4Hf", "spin": "singlet", "starts_relaxed": {"by the learned potential": 16, "by DFT, until clearly higher": 3}, "in_PBE0-D3(BJ)": {"bonds_to_the_centre": [{"ligand": "H", "count": 4, "distances_Å": {"Hf–H": 1.832}, "bond_order": 0.89, "relaxed_force_constant_N_per_m": 176, "ligand's_intrinsic_charge_e": -0.34}], "angles_degrees": {"H–Hf–H": [109, 110]}, "centre's_charge_e": {"intrinsic": 1.37, "Bader": 2.27}, "dipole_moment_D": 0.01, "highest_filled_level_eV": -8.49, "orbital_gap_eV": 6.45, "zero_point_energy_kJ_per_mol": 59.6, "entropy_at_298_K_J_per_mol_K": 239, "strongest_harmonic_infrared_bands_[cm⁻¹,km/mol]": [[553, 553], [1724, 1518]], "atoms_Å": "Hf 0.000 0.000 0.000; H 0.444 -1.777 0.048; H 0.053 0.595 -1.732; H 1.189 0.958 1.012; H -1.690 0.227 0.670"}}, {"species": "H2S", "name": "hydrogen sulfide", "formula": "H2S", "smiles": "S", "spin": "singlet"}, {"species": "HfH3(SH)", "name": "trihydrido(sulfanyl)hafnium", "formula": "H4HfS", "spin": "singlet", "starts_relaxed": {"by the learned potential": 24, "by DFT, until clearly higher": 4}, "in_PBE0-D3(BJ)": {"bonds_to_the_centre": [{"ligand": "H", "count": 3, "distances_Å": {"Hf–H": 1.832}, "bond_order": 0.87, "relaxed_force_constant_N_per_m": 175, "ligand's_intrinsic_charge_e": -0.34}, {"ligand": "SH", "count": 1, "distances_Å": {"Hf–S": 2.392}, "bond_order": 1.17, "relaxed_force_constant_N_per_m": 200, "ligand's_intrinsic_charge_e": -0.26}], "angles_degrees": {"H–Hf–H": [109, 111], "H–Hf–S": [108, 109]}, "centre's_charge_e": {"intrinsic": 1.26, "Bader": 2.24}, "dipole_moment_D": 0.69, "highest_filled_level_eV": -8.19, "orbital_gap_eV": 6.17, "zero_point_energy_kJ_per_mol": 67.7, "entropy_at_298_K_J_per_mol_K": 313, "strongest_harmonic_infrared_bands_[cm⁻¹,km/mol]": [[577, 225], [639, 66], [650, 67], [1722, 829], [1764, 217]], "atoms_Å": "Hf 0.000 0.000 0.000; H 0.182 -1.627 -0.822; H -1.655 0.683 -0.387; H 1.319 1.152 -0.545; S 0.203 -0.284 2.366; H 1.248 0.569 2.241"}}, {"species": "H2", "name": "hydrogen", "formula": "H2", "smiles": "[H][H]", "spin": "singlet"}], "run_times": ["search over shapes, conformers and spins, with the learned potential OrbMol-v2, 4 runs (2 to 6 atoms): 10 to 22 s each on 4 vCPUs (AMD EPYC).", "PBE0-D3(BJ) relaxations and vibrations, in the DFT code, 4 runs (2 to 6 atoms): 3 to 272 s each on 4 vCPUs (AMD EPYC).", "single points in four functionals, with PBE0's charges and bond orders, in the DFT code, 5 runs (2 to 8 atoms): 10 to 74 s each on 4 vCPUs (AMD EPYC).", "PBE0 single points without and with spin–orbit coupling, in the DFT code, 5 runs (2 to 8 atoms): 3 to 10 s each on 4 vCPUs (AMD EPYC).", "CCSD(T) in a triple-zeta basis, and MP2 in a quadruple-zeta one, in the DFT code, 3 runs (5 to 8 atoms): 12 to 24 s each on 8 vCPUs (AMD EPYC).", "CCSD(T) in a triple-zeta basis, and MP2 in a quadruple-zeta one, in the DFT code, 2 runs (2 to 3 atoms): 3 to 7 s each on 4 vCPUs (AMD EPYC).", "search for the saddle point, with the learned potential OrbMol-v2 (8 atoms): 93 s on 4 vCPUs (AMD EPYC).", "PBE0-D3(BJ) saddle search and vibrations, in the DFT code (8 atoms): 446 s on 4 vCPUs (AMD EPYC)."]}